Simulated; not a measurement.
{"formula": "Sc2ZnSb", "space_group": "Amm2", "property": "orbital make-up of the electronic states", "method": {"name": "r²SCAN, with Löwdin's projections of the states", "program": "our DFT code", "known_error": "In our tests on 61 crystals, our DFT code and VASP agreed within 0.05 eV on a centre and 1 point on a share nine times in ten, but another choice of orbitals often changes a share by 10 to 60% of itself, and typically moves a centre by 0.1 eV, or by 0.3 for an early metal's d and 0.7 for a metal's p."}, "notes": ["Our DFT code projects the states on free atoms' orbitals, made orthogonal by Löwdin's method, and our own script averages over energy, so counts and shares are approximate.", "A shell's centre is the mean energy of the middle 80% of its filled states, over all its element's atoms, and its marks are the means around their 10% and 90% points. Its count includes its share of the bonds, so a formally empty shell has one too.", "In our tests against measurement (in arXiv:1505.05245 and arXiv:2007.11150), r²SCAN put the d states of Zn and Cd 1.6 to 3.2 eV too high.", "Energies are from the Fermi level, and states are counted down to −17 eV. A shell may have gaps between its marks, so its centre is a mean and needn't be a level. Weight in a distant band can pull a mark far out, and the centre too.", "Densities of states are of both spins, and are converged to about 5%, except beside narrow peaks and in dips. Those at the Fermi level are averaged over about 0.1 eV, so beside a steep edge they take in its tail.", "The rest of the states lies in shells that aren't named, such as most elements' outer s, or in no orbital, as between the atoms. Most metals' empty p shells aren't projected on, so their neighbours' counts and shares take in part of that weight.", "The d shell of Sc is wide enough to take in part of the neighbours' states, so its weight in the filled states and at the Fermi level can be too high.", "These states are calculated without spin–orbit coupling, which would split Sb 5p."], "structure": {"cell": {"a": 3.99, "b": 4.073, "c": 10.583}, "sites": [["Sc", "2a", 0, 0, 0], ["Sc", "2b", 0.5, 0, 0.2834], ["Zn", "2a", 0, 0, 0.7406], ["Sb", "2b", 0.5, 0, 0.5632]], "relaxed_in": "r²SCAN", "starting_structure": "a calculated one from the Alexandria database"}, "values": {"filled_shells": {"Sc 3d": {"electrons_per_atom": 2.0, "centre_eV": -1.55, "lower_mark_eV": -5.3, "upper_mark_eV": -0.2}, "Zn 3d": {"electrons_per_atom": 9.9, "centre_eV": -7.42, "lower_mark_eV": -7.5, "upper_mark_eV": -7.3}, "Sb 5s": {"electrons_per_atom": 1.6, "centre_eV": -10.28, "lower_mark_eV": -11.0, "upper_mark_eV": -6.6}, "Sb 5p": {"electrons_per_atom": 4.1, "centre_eV": -3.41, "lower_mark_eV": -5.8, "upper_mark_eV": -1.8}}, "states_at_the_fermi_level_per_eV_per_atom": 0.67, "mean_states_per_eV_per_atom_in_ranges_from_the_fermi_level": {"−1.5 to 0 eV": 0.53, "−0.3 to 0 eV": 0.78, "0 to 0.3 eV": 0.63, "0 to 1.5 eV": 0.65}, "shares_at_the_fermi_level_percent": {"Sc 3d": 83, "Sb 5p": 2, "Zn 3d": 1, "the rest": 14}, "states_at_the_fermi_level_per_eV_per_atom_of_its_element": {"Sc 3d": 1.11, "Zn 3d": 0.016, "Sb 5s": 0.005, "Sb 5p": 0.06}}, "ground_state": {"method": "r²SCAN", "program": "our DFT code", "energy_above_hull_meV_per_atom": 86, "magnetic_order": "none"}, "notes_on_the_results": {"notes": ["Within 1.5 eV of the Fermi level the density of states, per eV and atom and averaged over about 0.1 eV, is highest (0.92) at −0.35 eV. Within 1.5 eV of the Fermi level it is lowest (0.31) at −0.95 eV."]}, "run_times": {"this_property": ["Our DFT code, r²SCAN single point with density of states (4 atoms, 9×9×9 k-mesh, 17×17×17 k-mesh for the density of states): 12 s on 16 vCPUs (AMD EPYC)."]}}